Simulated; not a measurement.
{"material": "amorphous Sn₀.₉Hf₀.₁O₁.₂₂N₀.₅₂ on GaN", "family": "amorphous insulators on GaN and silicon carbide", "design": {"channel": "GaN", "host": "Sn", "guest": "Hf", "share": 0.1, "nitrogen": 0.3}, "what": "one cell of amorphous Sn₀.₉Hf₀.₁O₁.₂₂N₀.₅₂", "formula": "Hf4Sn37N22O49", "method": "Quenched from the melt with the learned potential PET-MAD, which also gave the vibrations, and relaxed with its cell in r²SCAN (our DFT code). The gap with vibrations is from one snapshot, so its difference from the gap at rest is noisy. A gap is at Γ. It passes over one filled level for every 20 anions, and up to as many empty ones that are spread over fewer than ten atoms. The optical permittivity is from r²SCAN in VASP.", "check_against_measurements": {"summary": "Barriers for holes were compared with 18 photoemission values from three groups, mostly of simple oxides on GaN. A change of insulator within one group's values was 0.63 eV off, against 1.03 eV for predicting no change, but among the metal oxides alone it was hardly better than predicting no change. Barriers for electrons failed the same check (1.6 eV off, no better than no change), and oxynitrides, the interface's own dipole and the other properties are unchecked.", "properties": {"barrier for holes": {"bar": "missed, with an error in a change of 0.63 eV, where 0.5 was allowed and predicting no change gives 1.03", "least_change_taken_as_resolved": "0.65 eV"}}, "failed": {"barrier for electrons": "an error in a change of 1.63 eV, against a bar of 0.50 and 1.60 for predicting no change"}}, "caveats": ["The hybrid's gaps of these glasses can miss those of real films by about 2 eV either way. Silica's is 9.9 eV against a measured 8.9 (Afanas'ev and Stesmans, 2000), and MgO's barriers on GaN are 2.3 eV for holes and 0.1 for electrons, against a measured 1.2 and 2.8 (Supardan and colleagues, 2019)."], "caution": "Some of these results are doubtful; see the notes after them.", "quench_ps": 14.7, "partly_crystallised": false, "density_g_cm3": 6.495, "optical_permittivity_zz": 4.962, "gap_ev": {"r2scan": 1.332, "hse06": 2.149, "dielectric_dependent_pbe0": 2.475, "dielectric_dependent_pbe0_with_vibrations": 2.266}, "cations": {"Hf": {"anions_around": 6.5, "median_bond_angstrom": 2.13}, "Sn": {"anions_around": 5.189, "median_bond_angstrom": 2.079}}, "largest_force_left_ev_angstrom": 0.042, "structure_from_learned_potential": {"lattice_angstrom": [[11.677, 0.0, 0.0], [0.0, 11.677, 0.0], [0.0, 0.0, 11.677]], "sites_fractional": [["N", 0.1875, 0.4711, 0.9168], ["O", 0.7023, 0.7692, 0.9255], ["Sn", 0.1158, 0.5922, 0.0291], ["Sn", 0.6074, 0.0406, 0.0725], ["Sn", 0.9751, 0.4262, 0.2621], ["O", 0.1667, 0.422, 0.5874], ["N", 0.7611, 0.1303, 0.1108], ["Sn", 0.8552, 0.6805, 0.4216], ["Sn", 0.3812, 0.3987, 0.8817], ["O", 0.6039, 0.5446, 0.3799], ["Sn", 0.048, 0.888, 0.3527], ["O", 0.5991, 0.0169, 0.542], ["O", 0.3832, 0.7804, 0.3258], ["Sn", 0.4153, 0.5289, 0.1175], ["Sn", 0.7014, 0.8777, 0.5558], ["Sn", 0.5101, 0.9117, 0.8064], ["Sn", 0.898, 0.1225, 0.6645], ["O", 0.7952, 0.8632, 0.4108], ["Sn", 0.8373, 0.6119, 0.7073], ["O", 0.7994, 0.669, 0.2655], ["O", 0.748, 0.2166, 0.6432], ["O", 0.7547, 0.5885, 0.0454], ["Sn", 0.7676, 0.2475, 0.2498], ["Sn", 0.1545, 0.25, 0.6908], ["O", 0.2547, 0.1734, 0.5712], ["O", 0.1836, 0.2054, 0.8706], ["O", 0.3618, 0.9985, 0.4999], ["Hf", 0.8391, 0.4401, 0.9854], ["O", 0.51, 0.2272, 0.5708], ["O", 0.0817, 0.5359, 0.1854], ["O", 0.8314, 0.9635, 0.6492], ["N", 0.2764, 0.6606, 0.0904], ["O", 0.8811, 0.7568, 0.7991], ["O", 0.3265, 0.2945, 0.7406], ["O", 0.5322, 0.3522, 0.7959], ["Sn", 0.6612, 0.1684, 0.4975], ["Sn", 0.9739, 0.4179, 0.5682], ["O", 0.82, 0.4414, 0.639], ["N", 0.3972, 0.4262, 0.4808], ["N", 0.741, 0.526, 0.8326], ["N", 0.3343, 0.37, 0.0508], ["Sn", 0.8631, 0.7128, 0.9733], ["O", 0.3313, 0.5227, 0.2741], ["O", 0.0179, 0.7349, 0.0531], ["N", 0.8032, 0.4159, 0.1836], ["O", 0.5718, 0.7908, 0.468], ["Sn", 0.585, 0.6161, 0.5425], ["Sn", 0.4019, 0.8287, 0.4955], ["O", 0.4289, 0.9012, 0.1031], ["O", 0.5564, 0.6449, 0.7321], ["Sn", 0.0284, 0.9142, 0.0707], ["N", 0.7518, 0.686, 0.5682], ["N", 0.203, 0.6799, 0.7205], ["N", 0.0672, 0.0772, 0.704], ["O", 0.4254, 0.8461, 0.6665], ["Hf", 0.6994, 0.3698, 0.745], ["Sn", 0.3662, 0.2252, 0.1456], ["N", 0.178, 0.9081, 0.9732], ["Hf", 0.6068, 0.6323, 0.8972], ["O", 0.1881, 0.6113, 0.4238], ["N", 0.5462, 0.6537, 0.1423], ["Sn", 0.24, 0.4427, 0.4237], ["N", 0.9984, 0.7662, 0.4635], ["O", 0.2029, 0.1862, 0.1211], ["O", 0.2745, 0.0048, 0.7293], ["N", 0.4363, 0.7691, 0.8843], ["N", 0.9496, 0.945, 0.2225], ["O", 0.6543, 0.8646, 0.7241], ["O", 0.022, 0.0716, 0.9868], ["O", 0.4088, 0.2564, 0.3023], ["Sn", 0.7874, 0.973, 0.277], ["Sn", 0.1516, 0.0356, 0.8579], ["Sn", 0.6825, 0.5558, 0.2121], ["Sn", 0.1869, 0.0048, 0.5733], ["N", 0.9898, 0.2414, 0.5541], ["O", 0.412, 0.6567, 0.5503], ["Sn", 0.2451, 0.6784, 0.2719], ["Sn", 0.3192, 0.814, 0.0073], ["O", 0.9244, 0.5037, 0.4146], ["Sn", 0.1187, 0.6981, 0.5662], ["O", 0.1558, 0.8187, 0.2399], ["Sn", 0.5193, 0.8065, 0.2152], ["O", 0.8764, 0.8898, 0.9831], ["N", 0.6319, 0.9365, 0.2103], ["O", 0.4813, 0.1469, 0.0526], ["Sn", 0.1389, 0.5157, 0.7517], ["Sn", 0.3807, 0.6839, 0.7268], ["O", 0.846, 0.0863, 0.8335], ["Sn", 0.8792, 0.1734, 0.9812], ["O", 0.6496, 0.3009, 0.3793], ["N", 0.7776, 0.1181, 0.374], ["O", 0.7731, 0.3048, 0.8959], ["O", 0.0395, 0.3644, 0.7493], ["O", 0.5483, 0.4266, 0.1873], ["O", 0.9585, 0.5595, 0.9406], ["O", 0.2181, 0.8367, 0.5188], ["Sn", 0.0521, 0.1971, 0.3941], ["O", 0.6374, 0.9787, 0.9174], ["O", 0.9416, 0.2503, 0.2708], ["O", 0.4929, 0.0745, 0.7735], ["Sn", 0.5066, 0.3925, 0.3526], ["Sn", 0.4118, 0.0989, 0.6307], ["Hf", 0.7856, 0.915, 0.8291], ["N", 0.0975, 0.0352, 0.4262], ["N", 0.9728, 0.3223, 0.0226], ["O", 0.5993, 0.4528, 0.6089], ["Sn", 0.1466, 0.3054, 0.0073], ["O", 0.4814, 0.5244, 0.955], ["N", 0.0018, 0.5791, 0.646], ["N", 0.1175, 0.3521, 0.3474], ["O", 0.3596, 0.5061, 0.7426], ["Sn", 0.4433, 0.381, 0.6385]]}, "structure_after_r2scan": {"lattice_angstrom": [[11.651, 0.104, 0.178], [0.104, 11.774, -0.026], [0.178, -0.026, 11.556]], "sites_fractional": [["N", 0.1897, 0.4686, 0.9157], ["O", 0.7024, 0.7691, 0.9273], ["Sn", 0.1174, 0.5923, 0.0284], ["Sn", 0.6113, 0.0472, 0.0732], ["Sn", 0.9731, 0.425, 0.2621], ["O", 0.1684, 0.4193, 0.5895], ["N", 0.7606, 0.1346, 0.1094], ["Sn", 0.8587, 0.6818, 0.4205], ["Sn", 0.3794, 0.4021, 0.8812], ["O", 0.6038, 0.5444, 0.3794], ["Sn", 0.0472, 0.8911, 0.3541], ["O", 0.5963, 0.0188, 0.5445], ["O", 0.3859, 0.7762, 0.3263], ["Sn", 0.4181, 0.528, 0.1168], ["Sn", 0.6979, 0.8763, 0.5568], ["Sn", 0.5061, 0.9115, 0.8096], ["Sn", 0.8983, 0.1201, 0.6624], ["O", 0.7942, 0.8636, 0.4104], ["Sn", 0.8354, 0.6102, 0.7057], ["O", 0.7986, 0.6703, 0.2663], ["O", 0.747, 0.2162, 0.6434], ["O", 0.7618, 0.5909, 0.0485], ["Sn", 0.771, 0.2479, 0.2499], ["Sn", 0.1564, 0.2495, 0.6932], ["O", 0.2593, 0.172, 0.5713], ["O", 0.1816, 0.2017, 0.8719], ["O", 0.365, 0.9949, 0.4945], ["Hf", 0.8426, 0.4421, 0.9833], ["O", 0.5084, 0.2256, 0.57], ["O", 0.0802, 0.5293, 0.1819], ["O", 0.8288, 0.9635, 0.6474], ["N", 0.2754, 0.6582, 0.0917], ["O", 0.8818, 0.7555, 0.796], ["O", 0.3228, 0.3004, 0.7424], ["O", 0.5319, 0.3494, 0.7956], ["Sn", 0.6624, 0.1683, 0.4988], ["Sn", 0.9776, 0.4163, 0.5654], ["O", 0.821, 0.4401, 0.6362], ["N", 0.3973, 0.4268, 0.4814], ["N", 0.7393, 0.5263, 0.8336], ["N", 0.3361, 0.3712, 0.0523], ["Sn", 0.8642, 0.7127, 0.971], ["O", 0.333, 0.5226, 0.2752], ["O", 0.0164, 0.7345, 0.052], ["N", 0.8043, 0.4161, 0.1848], ["O", 0.5727, 0.791, 0.4682], ["Sn", 0.5864, 0.6156, 0.544], ["Sn", 0.4016, 0.8253, 0.4964], ["O", 0.4199, 0.8992, 0.1088], ["O", 0.5563, 0.6472, 0.7321], ["Sn", 0.0239, 0.9134, 0.0676], ["N", 0.7512, 0.6855, 0.5676], ["N", 0.1993, 0.678, 0.7235], ["N", 0.0674, 0.0764, 0.7033], ["O", 0.426, 0.8453, 0.668], ["Hf", 0.6998, 0.37, 0.7441], ["Sn", 0.3632, 0.2282, 0.1474], ["N", 0.1757, 0.9065, 0.9709], ["Hf", 0.6044, 0.6368, 0.8986], ["O", 0.1878, 0.6105, 0.427], ["N", 0.5482, 0.6541, 0.1373], ["Sn", 0.2415, 0.4418, 0.4233], ["N", 0.9979, 0.7693, 0.4657], ["O", 0.1998, 0.192, 0.1273], ["O", 0.276, 0.004, 0.7275], ["N", 0.4342, 0.7693, 0.887], ["N", 0.949, 0.9446, 0.2237], ["O", 0.6534, 0.8634, 0.7266], ["O", 0.019, 0.0701, 0.9863], ["O", 0.4096, 0.2611, 0.3023], ["Sn", 0.7844, 0.9719, 0.2773], ["Sn", 0.1506, 0.0344, 0.8564], ["Sn", 0.6841, 0.5577, 0.2129], ["Sn", 0.1901, 0.0076, 0.5706], ["N", 0.9888, 0.2404, 0.5538], ["O", 0.412, 0.6566, 0.5509], ["Sn", 0.2486, 0.6791, 0.2757], ["Sn", 0.3146, 0.8132, 0.013], ["O", 0.9228, 0.507, 0.414], ["Sn", 0.1164, 0.7004, 0.5696], ["O", 0.1576, 0.8169, 0.2422], ["Sn", 0.5209, 0.808, 0.2098], ["O", 0.8742, 0.8889, 0.9825], ["N", 0.6312, 0.9377, 0.2075], ["O", 0.4759, 0.1411, 0.054], ["Sn", 0.1359, 0.5145, 0.7518], ["Sn", 0.3781, 0.6849, 0.7291], ["O", 0.8444, 0.0848, 0.8332], ["Sn", 0.8795, 0.1767, 0.9773], ["O", 0.6492, 0.2999, 0.3792], ["N", 0.7796, 0.1171, 0.3735], ["O", 0.7771, 0.3082, 0.8939], ["O", 0.0377, 0.3636, 0.7511], ["O", 0.5523, 0.4291, 0.1846], ["O", 0.9633, 0.5597, 0.9357], ["O", 0.218, 0.8372, 0.5234], ["Sn", 0.0549, 0.1968, 0.3919], ["O", 0.6351, 0.9781, 0.9184], ["O", 0.9444, 0.2504, 0.2713], ["O", 0.4886, 0.073, 0.7751], ["Sn", 0.5083, 0.3941, 0.3512], ["Sn", 0.4181, 0.0914, 0.6259], ["Hf", 0.7847, 0.9144, 0.8285], ["N", 0.1052, 0.0361, 0.4208], ["N", 0.9725, 0.3208, 0.0206], ["O", 0.5994, 0.4523, 0.6079], ["Sn", 0.1468, 0.3071, 0.0084], ["O", 0.4808, 0.526, 0.9517], ["N", 0.0021, 0.5772, 0.6444], ["N", 0.1139, 0.3557, 0.3547], ["O", 0.3627, 0.5092, 0.742], ["Sn", 0.4436, 0.38, 0.6378]]}, "notes_on_the_results": {"known_limit": "Against 12 measured cases on GaN and SiC, ten of this method's conduction edges were within about 0.8 eV, as often high as low. MgO's was about 3 eV too low, and that of an oxide of Al and Ti 1.5 eV too high. So a change in the barrier for electrons between insulators was no better than predicting none. "}, "run_times": ["r²SCAN and HSE06 on the channel's crystal in our DFT code (4 atoms): 11 s on 16 vCPUs (Intel Xeon).", "melt, quench and vibrations of the glass with PET-MAD, 6 runs (112 atoms): 2,591 to 2,926 s each on 4 vCPUs (AMD EPYC).", "r²SCAN relaxation of the glass in our DFT code, 6 runs (112 atoms): 140 to 654 s each on 16 vCPUs (AMD EPYC, Intel Xeon).", "levels of the glass in our DFT code, once with HSE06 and twice with dielectric-dependent PBE0, 5 runs (112 atoms): 381 to 610 s each on 16 vCPUs (AMD EPYC, Intel Xeon).", "melt and quench of the insulator on the channel with PET-MAD, 10 runs (291 atoms): 1,044 to 2,365 s each on 16 vCPUs (AMD EPYC).", "r²SCAN relaxation of the stack in our DFT code, 10 runs (381 atoms): 440 to 945 s each on 16 vCPUs (AMD EPYC, Intel Xeon)."]}